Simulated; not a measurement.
{"formula": "Ta11Al4", "space_group": "P2/m", "property": "orbital make-up of the electronic states", "method": {"name": "r²SCAN, with Löwdin's projections of the states", "program": "our DFT code", "known_error": "In our tests on 61 crystals, our DFT code and VASP agreed within 0.05 eV on a centre and 1 point on a share nine times in ten, but another choice of orbitals often changes a share by 10 to 60% of itself, and typically moves a centre by 0.1 eV, or by 0.3 for an early metal's d and 0.7 for a metal's p."}, "notes": ["Our DFT code projects the states on free atoms' orbitals, made orthogonal by Löwdin's method, and our own script averages over energy, so counts and shares are approximate.", "A shell's centre is the mean energy of the middle 80% of its filled states, over all its element's atoms, and its marks are the means around their 10% and 90% points. Its count includes its share of the bonds, so a formally empty shell has one too.", "Energies are from the Fermi level, and states are counted down to −17 eV. A shell may have gaps between its marks, so its centre is a mean and needn't be a level. Weight in a distant band can pull a mark far out, and the centre too.", "Densities of states are of both spins, and are converged to about 5%, except beside narrow peaks and in dips. Those at the Fermi level are averaged over about 0.1 eV, so beside a steep edge they take in its tail.", "The rest of the states lies in shells that aren't named, such as most elements' outer s, or in no orbital, as between the atoms. Most metals' empty p shells aren't projected on, so their neighbours' counts and shares take in part of that weight.", "These states are calculated without spin–orbit coupling, which would split Ta 5d."], "values": {"filled_shells": {"Ta 5d": {"electrons_per_atom": 4.0, "centre_eV": -2.01, "lower_mark_eV": -4.4, "upper_mark_eV": -0.5}, "Al 3p": {"electrons_per_atom": 2.4, "centre_eV": -3.21, "lower_mark_eV": -6.5, "upper_mark_eV": -1.0}}, "states_at_the_fermi_level_per_eV_per_atom": 0.64, "mean_states_per_eV_per_atom_in_ranges_from_the_fermi_level": {"−1.5 to 0 eV": 0.92, "−0.3 to 0 eV": 0.71, "0 to 0.3 eV": 0.69, "0 to 1.5 eV": 0.58}, "shares_at_the_fermi_level_percent": {"Ta 5d": 85, "Al 3p": 5, "the rest": 10}, "states_at_the_fermi_level_per_eV_per_atom_of_its_element": {"Ta 5d": 0.74, "Al 3p": 0.12}}, "structure": {"cell": {"a": 9.972, "b": 5.182, "c": 10.051, "beta": 90.41}, "sites": [["Ta", "2m", 0.1282, 0, 0.4638], ["Ta", "2m", 0.2587, 0, 0.9343], ["Ta", "2m", 0.3967, 0, 0.397], ["Ta", "2m", 0.4637, 0, 0.1299], ["Ta", "2n", 0.036, 0.5, 0.6265], ["Ta", "2n", 0.1031, 0.5, 0.8974], ["Ta", "2n", 0.3712, 0.5, 0.963], ["Ta", "4o", 0.181, 0.2503, 0.1845], ["Ta", "4o", 0.3184, 0.2463, 0.6793], ["Al", "1a", 0, 0, 0], ["Al", "1h", 0.5, 0.5, 0.5], ["Al", "2m", 0.0667, 0, 0.736], ["Al", "2n", 0.2374, 0.5, 0.4349], ["Al", "2n", 0.4326, 0.5, 0.2399]], "relaxed_in": "r²SCAN", "starting_structure": "a calculated one from the Materials Project"}, "ground_state": {"method": "r²SCAN", "program": "our DFT code", "energy_above_hull_meV_per_atom": 26, "magnetic_order": "none"}, "notes_on_the_results": {"notes": ["Within 1.5 eV of the Fermi level the density of states, per eV and atom and averaged over about 0.1 eV, is highest (1.22) at −1.45 eV. It stays above half of that from −2.58 to +0.72 eV, which reaches beyond those 1.5 eV. Within 1.5 eV of the Fermi level it is lowest (0.43) at +1.30 eV."]}, "run_times": {"this_property": ["Our DFT code, r²SCAN single point with density of states (30 atoms, 112 k-points, 637-point k-mesh for the density of states): 3.3 min on 16 vCPUs (Intel Xeon)."]}}